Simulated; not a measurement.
{"formula": "BaCoRhGe2", "space_group": "I-4m2", "property": "electric field gradients and quadrupole couplings", "method": {"name": "r²SCAN", "program": "dft", "known_error": "In our tests on 74 crystals, none a known magnet or with a U, 83 quadrupole couplings lay typically 10% from the measured ones, but small ones can be far off, and in four salts with nearly degenerate d orbitals Fe's Mössbauer splittings were mostly 1.6 to 3 times too large."}, "notes": ["The gradients are for atoms at rest. Vzz is the tensor's principal value of largest size. A coupling is the size of eQVzz/h, for the isotope's tabulated quadrupole moment Q (Stone, IAEA, INDC(NDS)-0833, 2021).", "The gradients are those of the magnetic state, whose order, uneven filling of the orbitals or slight distortion can give a site a gradient or an asymmetry that the structure's symmetry forbids. Where it makes a site's atoms differ, the largest is given. An NQR line leaves out the hyperfine field of that order, which would split it.", "The remaining notes are on the crystal's structure and ground state.", "r²SCAN puts the magnetic metals Cr, Fe and Co too low in energy beside many of their compounds, so one that has been made can seem unstable, most of all where that element is among its competing phases."], "caution": "Some of these results are doubtful; see the notes after them.", "structure": {"cell": {"a": 4.089, "c": 12.309}, "sites": [["Ba", "2a", 0, 0, 0], ["Co", "2c", 0, 0.5, 0.25], ["Rh", "2d", 0, 0.5, 0.75], ["Ge", "4e", 0, 0, 0.3484]], "relaxed_in": "r²SCAN", "starting_structure": "a calculated one from the Open Quantum Materials Database"}, "values": {"sites": {"Ba": {"Vzz_1e21_V_per_m2": -11.9, "asymmetry": 0.01, "isotope": "137Ba", "quadrupole_coupling_size_MHz": 68.0, "highest_NQR_line_MHz": 34.0}, "Co": {"Vzz_1e21_V_per_m2": -2.31, "asymmetry": 0.06, "Vzz_axis": "along c", "isotope": "59Co", "quadrupole_coupling_size_MHz": 23.5, "highest_NQR_line_MHz": 5.03}, "Rh": {"Vzz_1e21_V_per_m2": 1.16, "asymmetry": 0.15}, "Ge": {"Vzz_1e21_V_per_m2": 4.44, "asymmetry": 0.23, "isotope": "73Ge", "quadrupole_coupling_size_MHz": 21.1, "highest_NQR_line_MHz": 3.5}}}, "ground_state": {"method": "r²SCAN", "program": "dft", "energy_above_hull_meV_per_atom": 56, "magnetic_order": "antiferromagnetic", "kind_of_order_is_decided_in_this_method": false}, "notes_on_the_results": {"notes": ["By Löwdin's projections, Co's d orbitals hold 7.97 electrons, and dxy + dx²−y² − (dxz + dyz)/2 − dz² is −0.22, with z along the axis of Vzz. These counts move charge from anions to cations, so they compare only between sites with like neighbours, and to about 0.03 electron. A positive imbalance makes Vzz more positive, but uneven p orbitals, which aren't counted, often outweigh it.", "At Ba, Rh and Ge, a coarser mesh of k-points may change the gradient by up to a quarter, or by 0.04 × 10²¹ V/m² where it is small.", "The remaining notes are on the crystal's structure and ground state.", "The magnetic order is undecided, since the lowest states are too close to rank with confidence. Only some starts reach its moments, and DFT often gives such a metal moments that the real one lacks, so this one's may not be real."]}, "run_times": {"this_property": ["r²SCAN single point with electric field gradients, 2 runs (10 atoms, spin-polarised): 2.0 min (972 k-points) and 3.6 min (1,920 k-points) on 16 vCPUs (AMD EPYC).", "r²SCAN single point (10 atoms, 576 k-points, spin-polarised): 85 s on 16 vCPUs (AMD EPYC).", "Together these used 1.9 vCPU-hours."]}}